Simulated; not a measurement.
{"material": "amorphous SiO₂/largely crystalline HfO₂ with an oxide layer of 75% Ce and 25% Tc", "family": "dipole layers between amorphous silica and largely crystalline hafnia", "design": {"dopant": "Ce", "codopant": "Tc", "share": 25}, "added_cations_1e14_per_cm2": {"Ce": 5.44, "Tc": 1.81}, "method": "Learned potentials made this structure. NEP89 quenched the two films, and PET-MAD relaxed them, and then, with every mass set to 25 u, melted the middle of the stack at 5000 K, held it at 3200 K for 4.5 ps, cooled it to 1400 K in 9 ps and then to 100 K, and relaxed it. r²SCAN at 500 eV (PAW, Γ point, dipole correction) then relaxed it for up to 12 steps, towards 0.12 eV/Å. Atoms tagged 0 stayed where the potentials put them, and those tagged 2 moved as one body. The undoped stacks' and crystalline oxides' values were calculated beforehand in the DFT code, with the same PAW files. A threshold shift is the vacuum step of a blank, which is the same stack with a layer of HfO₂, less this stack's. In trials with Tc alone, no chain of bonds joined the silica to the hafnia in 8 of 11 cells. The shift of such a cell is that of two separate faces with the oxide between them, and not of a bonded gate stack.", "check_against_measurements": "This method missed its check: for six elements, differences between mean shifts were 0.32 V off, where 0.25 was allowed and predicting no change gives 0.44. That supports a large change's direction, and not its size. The other quantities are unchecked. No measured shift was compared for Ce. No measured shift was compared for Tc.", "limits": "There is no silicon channel, gate metal or fixed charge, and the layer was put at the interface by hand. The potentials have no explicit long-range electrostatics. PET-MAD's energies favour large dipoles more than r²SCAN's do, so it probably exaggerates differences between layers. The slab's free faces can set its gap. The melt's height is fixed by an assumed volume for each oxide, which the added thickness mostly repeats.", "note": "This is one small glass. Its step scatters from glass to glass by 0.6 to 1.2 V, depending on the layer, so only the mean of many is a prediction. A state's shares are as the DFT code divides it among the atoms, and another division would give other shares.", "zero_of_the_shifts": "The blank only adds HfO₂ to HfO₂, which should shift nothing, yet its vacuum step lies 0.26 ± 0.05 V from that of the stack with no layer, for an unknown cause. So the zero of these shifts is unsure by about that much, and those from the blank were mostly more negative than the measured ones.", "threshold_shift_of_all_cells_V": {"mean": -0.52, "standard_error": 0.061, "cells": 114, "mean_from_the_stack_with_no_layer": -0.253}, "r2SCAN": {"vacuum_step_hafnia_less_silica_eV": -1.131, "slab_gap_eV": 1.12, "highest_filled_state_shares": {"Si": 0.0, "O": 0.95, "Hf": 0.05, "Ce": 0.0, "Tc": 0.0}, "lowest_empty_state_shares": {"Si": 0.0, "O": 0.32, "Hf": 0.01, "Ce": 0.32, "Tc": 0.35}, "threshold_shift_V": -0.47, "largest_force_left_eV_per_angstrom": 0.09, "dopants": {"Ce": {"effective_coordination_number": 4.52, "oxygen_bond_angstrom": 2.17, "share_of_its_oxygens_on_Si": 0.41, "share_of_its_oxygens_on_Hf": 0.52}, "Tc": {"effective_coordination_number": 4.61, "oxygen_bond_angstrom": 1.781, "share_of_its_oxygens_on_Si": 0.0, "share_of_its_oxygens_on_Hf": 0.6}}, "Si_O_Si_bridges": 41, "oxygens_on_one_Si": 13, "O_O_bonds": 0}, "structure_from_the_learned_potentials": {"cell_angstrom": [10.5, 10.5, 30.0], "elements": "Si Si Si Si O Si O O O O O O O O Si O Si O O O O Si Si O Si O Si Si O Si O Si O O Si O O Si Si O Si O O O Si O Si O O O O O O O O Si O O O Si O O O O O O Si O O O Si O O O O Hf Hf Hf O O Hf O Hf O Hf O O Hf O O Hf Hf O O Hf Hf O O Hf Hf O O O O Hf O O Hf O Hf O O Hf O O O O O O O Hf O O O O Hf Hf O O O O O Hf Hf O O O O O O O O Hf Hf O O Ce O O O O Ce Ce Tc Ce O O O O Ce O O O O Ce Tc O O O O O", "tags": "101101010100101010011001100100000010100100011100110111110010110101011110122222222111122111122121111111221112212121212212111211212211122212122222111111111111111111111111111", "positions_angstrom": [[7.58, 10.322, 14.126], [0.029, 0.477, 6.17], [8.764, 2.449, 15.542], [2.768, 1.486, 9.961], [0.359, 4.674, 5.531], [8.167, 2.87, 11.159], [9.82, 3.483, 7.553], [9.252, 1.741, 11.698], [0.684, 6.24, 7.74], [7.863, 10.164, 12.491], [0.181, 1.954, 5.518], [3.672, 9.9, 7.822], [0.222, 5.846, 10.609], [10.15, 7.222, 5.542], [3.678, 4.189, 9.196], [7.643, 7.976, 5.62], [0.528, 5.43, 9.084], [6.54, 6.491, 7.418], [8.519, 3.264, 5.25], [6.044, 10.354, 9.456], [2.294, 9.01, 11.664], [5.299, 6.483, 8.43], [2.772, 0.63, 7.221], [7.825, 2.849, 16.768], [9.071, 0.142, 11.504], [7.267, 3.893, 7.472], [9.726, 9.904, 8.691], [10.098, 5.004, 11.882], [4.418, 3.445, 7.921], [9.18, 8.419, 6.046], [9.658, 9.838, 5.37], [4.358, 3.107, 6.351], [4.987, 6.878, 5.339], [2.139, 1.494, 8.449], [9.714, 5.123, 14.666], [1.559, 10.446, 6.378], [4.927, 8.889, 11.845], [0.732, 6.16, 6.11], [6.57, 6.749, 5.829], [5.039, 7.998, 9.044], [3.713, 6.039, 6.002], [9.44, 8.628, 7.665], [3.912, 6.239, 7.606], [8.974, 3.661, 14.426], [4.697, 9.608, 9.052], [0.694, 3.854, 12.198], [8.556, 4.02, 8.427], [9.779, 0.637, 7.614], [10.322, 2.19, 15.956], [9.862, 5.915, 13.213], [2.232, 6.563, 5.609], [8.649, 4.34, 11.623], [4.87, 5.314, 9.575], [10.41, 9.92, 12.012], [8.343, 2.905, 9.56], [1.198, 9.964, 11.024], [7.074, 5.351, 5.179], [8.817, 5.601, 8.75], [6.719, 2.369, 11.604], [9.993, 3.36, 5.942], [2.048, 4.671, 9.129], [1.605, 1.078, 11.025], [3.708, 4.437, 5.654], [0.66, 9.608, 9.499], [3.584, 1.677, 6.262], [3.207, 3.754, 13.953], [7.146, 3.866, 5.848], [3.533, 2.897, 10.243], [3.737, 0.152, 10.089], [8.745, 10.23, 9.956], [3.559, 8.403, 12.53], [5.812, 2.971, 5.617], [8.32, 1.139, 14.683], [0.764, 6.682, 24.768], [7.767, 6.682, 24.761], [4.267, 0.063, 23.29], [6.016, 2.728, 24.391], [7.766, 0.065, 23.292], [6.016, 4.198, 22.998], [9.519, 6.727, 22.805], [9.516, 2.727, 24.398], [9.134, 10.453, 19.17], [3.904, 0.48, 14.537], [7.594, 0.202, 21.193], [2.711, 4.592, 20.472], [6.018, 6.726, 22.805], [9.517, 4.198, 23.007], [6.129, 6.636, 20.684], [7.151, 8.67, 17.631], [4.417, 5.57, 21.162], [5.774, 1.721, 20.676], [7.767, 5.313, 23.288], [7.762, 3.875, 24.818], [5.702, 2.892, 18.944], [0.767, 5.315, 23.294], [8.153, 6.87, 17.33], [3.241, 0.921, 18.77], [6.35, 5.858, 18.757], [4.671, 5.904, 17.565], [2.601, 1.353, 20.719], [5.896, 0.376, 19.042], [2.433, 8.869, 19.228], [2.513, 1.478, 22.808], [2.515, 9.451, 23.007], [9.568, 6.408, 20.61], [0.963, 10.112, 17.552], [5.155, 4.029, 16.787], [0.764, 0.065, 23.294], [6.018, 1.475, 22.808], [4.257, 9.504, 18.764], [2.513, 6.729, 22.81], [4.28, 0.234, 21.142], [4.266, 5.314, 23.289], [2.79, 2.775, 17.037], [4.268, 6.68, 24.764], [3.21, 5.336, 18.749], [9.516, 9.45, 23.002], [4.267, 3.873, 24.816], [7.994, 7.786, 20.369], [6.017, 9.447, 23.001], [7.448, 9.5, 19.477], [4.365, 7.936, 17.436], [3.999, 2.87, 20.955], [0.766, 1.433, 24.769], [5.47, 8.39, 19.97], [9.352, 1.299, 20.585], [2.516, 2.727, 24.394], [1.727, 2.939, 19.785], [7.765, 9.124, 24.818], [0.763, 9.125, 24.819], [0.735, 8.143, 14.599], [7.788, 5.394, 21.151], [4.594, 2.001, 17.468], [2.515, 7.978, 24.395], [4.267, 9.122, 24.818], [0.767, 3.875, 24.821], [7.784, 8.972, 14.948], [7.767, 1.432, 24.767], [9.708, 2.602, 19.04], [4.266, 1.431, 24.763], [2.516, 4.2, 23.005], [9.516, 1.478, 22.811], [6.017, 7.976, 24.391], [9.515, 7.976, 24.391], [0.772, 4.738, 14.978], [3.621, 8.956, 14.144], [1.076, 1.974, 17.762], [4.585, 0.001, 16.673], [5.96, 0.006, 14.124], [4.794, 2.223, 15.337], [9.065, 5.683, 18.741], [1.956, 6.811, 14.616], [1.104, 2.628, 13.842], [0.898, 8.488, 18.192], [5.627, 0.476, 11.562], [6.376, 6.615, 16.231], [3.168, 6.861, 12.782], [0.813, 5.343, 21.098], [3.86, 5.682, 15.588], [7.791, 3.743, 18.807], [1.726, 7.39, 17.176], [9.767, 8.113, 17.487], [3.978, 1.13, 12.707], [0.739, 0.57, 21.104], [5.802, 8.57, 15.8], [4.606, 4.074, 14.947], [5.889, 4.475, 13.986], [0.241, 7.841, 19.759], [2.034, 1.096, 14.793], [9.004, 5.97, 15.8], [7.658, 2.62, 20.627]]}, "structure_after_r2SCAN": {"cell_angstrom": [10.5, 10.5, 30.0], "elements": "Si Si Si Si O Si O O O O O O O O Si O Si O O O O Si Si O Si O Si Si O Si O Si O O Si O O Si Si O Si O O O Si O Si O O O O O O O O Si O O O Si O O O O O O Si O O O Si O O O O Hf Hf Hf O O Hf O Hf O Hf O O Hf O O Hf Hf O O Hf Hf O O Hf Hf O O O O Hf O O Hf O Hf O O Hf O O O O O O O Hf O O O O Hf Hf O O O O O Hf Hf O O O O O O O O Hf Hf O O Ce O O O O Ce Ce Tc Ce O O O O Ce O O O O Ce Tc O O O O O", "tags": "101101010100101010011001100100000010100100011100110111110010110101011110122222222111122111122121111111221112212121212212111211212211122212122222111111111111111111111111111", "positions_angstrom": [[7.611, 10.406, 14.08], [0.029, 0.477, 6.17], [8.801, 2.488, 15.541], [2.78, 1.481, 9.957], [0.359, 4.674, 5.531], [8.209, 2.898, 11.174], [9.82, 3.483, 7.553], [9.311, 1.772, 11.692], [0.684, 6.24, 7.74], [7.886, 10.229, 12.455], [0.181, 1.954, 5.518], [3.672, 9.9, 7.822], [0.224, 5.881, 10.616], [10.15, 7.222, 5.542], [3.681, 4.194, 9.195], [7.643, 7.976, 5.62], [0.531, 5.438, 9.092], [6.54, 6.491, 7.418], [8.519, 3.264, 5.25], [6.053, 10.382, 9.392], [2.314, 8.991, 11.644], [5.299, 6.483, 8.43], [2.772, 0.63, 7.221], [7.858, 2.817, 16.78], [9.112, 0.176, 11.486], [7.267, 3.893, 7.472], [9.726, 9.904, 8.691], [10.111, 5.06, 11.901], [4.418, 3.445, 7.921], [9.18, 8.419, 6.046], [9.658, 9.838, 5.37], [4.358, 3.107, 6.351], [4.987, 6.878, 5.339], [2.139, 1.494, 8.449], [9.74, 5.185, 14.688], [1.559, 10.446, 6.378], [4.957, 8.916, 11.825], [0.732, 6.16, 6.11], [6.57, 6.749, 5.829], [5.04, 8.003, 9.04], [3.713, 6.039, 6.002], [9.44, 8.628, 7.665], [3.912, 6.239, 7.606], [8.983, 3.732, 14.46], [4.702, 9.61, 9.042], [0.705, 3.911, 12.242], [8.556, 4.02, 8.427], [9.779, 0.637, 7.614], [10.36, 2.223, 15.954], [9.864, 5.968, 13.234], [2.232, 6.563, 5.609], [8.678, 4.371, 11.638], [4.881, 5.311, 9.569], [10.426, 9.918, 12.002], [8.358, 2.919, 9.575], [1.212, 9.947, 11.011], [7.074, 5.351, 5.179], [8.817, 5.601, 8.75], [6.772, 2.39, 11.638], [9.993, 3.36, 5.942], [2.048, 4.676, 9.148], [1.618, 1.058, 11.012], [3.708, 4.437, 5.654], [0.661, 9.59, 9.493], [3.584, 1.677, 6.262], [3.232, 3.765, 13.922], [7.146, 3.866, 5.848], [3.538, 2.895, 10.236], [3.757, 0.154, 10.082], [8.754, 10.264, 9.951], [3.597, 8.428, 12.522], [5.812, 2.971, 5.617], [8.363, 1.218, 14.623], [0.914, 6.604, 24.718], [7.918, 6.604, 24.711], [4.417, -0.015, 23.24], [6.167, 2.65, 24.341], [7.917, -0.013, 23.242], [6.167, 4.12, 22.948], [9.669, 6.649, 22.755], [9.666, 2.649, 24.348], [9.254, 10.435, 19.099], [3.958, 0.52, 14.485], [7.742, 0.112, 21.147], [2.863, 4.552, 20.439], [6.168, 6.648, 22.755], [9.668, 4.12, 22.957], [6.273, 6.6, 20.653], [7.223, 8.674, 17.559], [4.587, 5.505, 21.102], [5.898, 1.677, 20.65], [7.918, 5.235, 23.238], [7.913, 3.797, 24.768], [5.821, 2.876, 18.927], [0.917, 5.237, 23.244], [8.188, 6.849, 17.416], [3.383, 0.91, 18.716], [6.508, 5.84, 18.692], [4.795, 5.902, 17.541], [2.748, 1.298, 20.678], [6.023, 0.36, 18.989], [2.549, 8.881, 19.216], [2.664, 1.401, 22.758], [2.666, 9.373, 22.957], [9.738, 6.354, 20.564], [1.07, 10.106, 17.537], [5.231, 4.024, 16.755], [0.915, -0.013, 23.244], [6.169, 1.397, 22.758], [4.372, 9.475, 18.731], [2.663, 6.651, 22.76], [4.423, 0.173, 21.078], [4.417, 5.236, 23.239], [2.884, 2.752, 16.981], [4.419, 6.602, 24.714], [3.346, 5.307, 18.715], [9.666, 9.372, 22.952], [4.418, 3.795, 24.766], [8.138, 7.709, 20.179], [6.168, 9.369, 22.951], [7.569, 9.48, 19.407], [4.45, 7.919, 17.375], [4.142, 2.812, 20.938], [0.916, 1.355, 24.719], [5.593, 8.341, 19.918], [9.486, 1.224, 20.555], [2.667, 2.649, 24.344], [1.892, 2.897, 19.733], [7.915, 9.046, 24.768], [0.914, 9.047, 24.769], [0.811, 8.205, 14.594], [7.924, 5.345, 21.093], [4.72, 1.984, 17.441], [2.666, 7.9, 24.345], [4.418, 9.044, 24.768], [0.917, 3.797, 24.771], [7.843, 9.056, 14.892], [7.917, 1.354, 24.717], [9.868, 2.557, 19.034], [4.416, 1.353, 24.713], [2.667, 4.122, 22.955], [9.666, 1.4, 22.761], [6.167, 7.898, 24.341], [9.666, 7.898, 24.341], [0.795, 4.767, 14.984], [3.668, 9.023, 14.118], [1.174, 1.956, 17.763], [4.709, 0.006, 16.617], [5.998, 0.072, 14.083], [4.888, 2.26, 15.28], [9.226, 5.583, 18.721], [2.006, 6.865, 14.652], [1.1, 2.689, 13.904], [0.983, 8.485, 18.206], [5.671, 0.507, 11.509], [6.473, 6.606, 16.199], [3.265, 6.888, 12.833], [0.959, 5.271, 21.048], [3.952, 5.699, 15.581], [7.925, 3.71, 18.838], [1.785, 7.38, 17.178], [9.83, 8.099, 17.589], [3.992, 1.15, 12.666], [0.881, 0.529, 21.019], [5.892, 8.565, 15.723], [4.612, 4.09, 14.927], [5.876, 4.521, 13.951], [0.412, 7.81, 19.812], [2.09, 1.162, 14.786], [9.081, 6.026, 15.853], [7.796, 2.547, 20.618]]}, "run_times": ["melt and quench of 2 cells with the learned potential PET-MAD, 64 runs (171 atoms): 2,659 to 7,281 s each on 4 vCPUs (AMD EPYC, Intel Xeon).", "r²SCAN relaxation, 127 runs (171 atoms): 703 to 15,956 s each on 16 vCPUs (AMD EPYC, Intel Xeon).", "HSE06 single point, 4 runs (171 atoms): 905 to 3,491 s each on 16 vCPUs (AMD EPYC, Intel Xeon).", "r²SCAN relaxation, with no result as it passed its time limit: 21,604 s on 16 vCPUs (AMD EPYC)."]}